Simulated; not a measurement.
{"material": "amorphous SiO₂/largely crystalline HfO₂ with an oxide layer of 50% Dy and 50% Pr", "family": "dipole layers between amorphous silica and largely crystalline hafnia", "design": {"dopant": "Pr", "codopant": "Dy", "share": 50}, "added_cations_1e14_per_cm2": {"Dy": 3.63, "Pr": 3.63}, "method": "Learned potentials made this structure. NEP89 quenched the two films, and PET-MAD relaxed them, and then, with every mass set to 25 u, melted the middle of the stack at 5000 K, held it at 3200 K for 4.5 ps, cooled it to 1400 K in 9 ps and then to 100 K, and relaxed it. r²SCAN in our DFT code at 500 eV (PAW, Γ point, dipole correction) then relaxed it for up to 12 steps, towards 0.12 eV/Å. Atoms tagged 0 stayed where the potentials put them, and those tagged 2 moved as one body. The undoped stacks' and crystalline oxides' values were calculated beforehand in our DFT code, with the same PAW files. A threshold shift is the vacuum step of a blank, which is the same stack with a layer of HfO₂, less this stack's. The learned potential is poor for open 4f shells, so it melted Y in place of Dy, and only the DFT relaxation tells the two apart. There Dy is trivalent, with its 4f electrons held in the core, so their levels are left out of the gap. The learned potential is poor for open 4f shells, so it melted La in place of Pr, and only the DFT relaxation tells the two apart. There Pr is trivalent, with its 4f electrons held in the core, so their levels are left out of the gap.", "check_against_measurements": "This method missed its check: for six elements, differences between mean shifts were 0.32 V off, where 0.25 was allowed and predicting no change gives 0.44. That supports a large change's direction, and not its size. The other quantities are unchecked. Measured with Dy alone, in other stacks: about −0.25 V from a 1 nm cap, of which an unknown share reached the interface (Van Elshocht et al., Journal of Vacuum Science and Technology B 27, 209, 2009). No measured shift was compared for Pr.", "limits": "There is no silicon channel, gate metal or fixed charge, and the layer was put at the interface by hand. The potentials have no explicit long-range electrostatics. PET-MAD's energies favour large dipoles more than r²SCAN's do, so it probably exaggerates differences between layers. The slab's free faces can set its gap. The melt's height is fixed by an assumed volume for each oxide, which the added thickness mostly repeats.", "note": "This is one small glass. Its step scatters from glass to glass by 0.6 to 1.2 V, depending on the layer, so only the mean of many is a prediction. A state's shares are as our DFT code divides it among the atoms, and another division would give other shares.", "caution": "Some of these results are doubtful; see the notes after them.", "zero_of_the_shifts": "The blank only adds HfO₂ to HfO₂, which should shift nothing, yet its vacuum step lies 0.26 ± 0.05 V from that of the stack with no layer, for an unknown cause. So the zero of these shifts is unsure by about that much, and those from the blank were mostly more negative than the measured ones.", "threshold_shift_of_all_cells_V": {"mean": -0.549, "standard_error": 0.068, "cells": 128, "mean_from_the_stack_with_no_layer": -0.284}, "r2SCAN": {"vacuum_step_hafnia_less_silica_eV": -0.237, "slab_gap_eV": 3.652, "highest_filled_state_shares": {"O": 0.95, "Si": 0.02, "Hf": 0.0, "Pr": 0.02, "Dy": 0.0}, "lowest_empty_state_shares": {"O": 0.61, "Si": 0.37, "Hf": 0.0, "Pr": 0.01, "Dy": 0.0}, "threshold_shift_V": -1.132, "largest_force_left_eV_per_angstrom": 0.076, "dopants": {"Dy": {"effective_coordination_number": 5.77, "oxygen_bond_angstrom": 2.272, "share_of_its_oxygens_on_Si": 0.17, "share_of_its_oxygens_on_Hf": 0.61}, "Pr": {"effective_coordination_number": 4.53, "oxygen_bond_angstrom": 2.36, "share_of_its_oxygens_on_Si": 0.35, "share_of_its_oxygens_on_Hf": 0.41}}, "Si_O_Si_bridges": 43, "oxygens_on_one_Si": 8, "O_O_bonds": 0}, "structure_from_the_learned_potentials": {"cell_angstrom": [10.5, 10.5, 29.0], "elements": "O O Si O O O O Si Si O O Si O O O Si O O Si Si Si O O Si O O O Si O O Si Si O O O O O Si Si O O O Si Si O O Si O O Si O O O O O O O O O Si O Si Si O O O O Si Si O O Si Hf O O O Hf Hf O O O Hf O Hf O Hf Hf O O Hf Hf O O O O Hf O O O O Hf Hf O Hf Hf O O O O O O O O O Hf Hf Hf Hf O O O O O Hf O O Hf O O O O Hf O O O Hf Hf O O O Hf O O O Pr O O O Pr Pr O O O Dy O Dy O Pr O O Dy Dy O O", "tags": "10001011101011000110110111110011001110110101000100010101111001010000100011221212111121222222212221121212211211221112122212211111111212221122122111111111111111111111", "positions_angstrom": [[9.587, 2.887, 10.27], [0.514, 7.755, 7.806], [7.578, 5.099, 5.845], [5.448, 2.96, 7.199], [9.894, 0.718, 11.089], [6.96, 9.418, 5.628], [2.609, 5.127, 11.463], [9.054, 9.706, 11.098], [2.585, 0.59, 9.238], [1.35, 4.02, 5.261], [3.247, 1.212, 13.3], [0.034, 3.964, 6.245], [1.258, 1.568, 9.194], [5.362, 2.589, 12.736], [3.249, 5.728, 5.491], [6.077, 6.374, 8.099], [7.47, 6.648, 5.271], [10.121, 6.082, 9.697], [10.225, 1.541, 9.636], [3.808, 7.034, 6.255], [6.38, 1.617, 12.004], [10.117, 8.634, 10.506], [5.039, 7.69, 5.426], [4.142, 2.453, 13.91], [10.404, 3.023, 12.833], [6.134, 0.019, 12.458], [6.309, 1.586, 10.361], [6.652, 6.549, 11.18], [6.71, 7.757, 7.532], [0.316, 5.029, 7.436], [6.493, 0.172, 9.554], [2.737, 10.491, 12.399], [4.504, 6.445, 7.629], [2.979, 3.756, 7.332], [9.281, 9.925, 15.044], [2.795, 0.382, 10.798], [7.917, 2.054, 12.368], [4.164, 3.02, 8.156], [9.413, 2.353, 11.854], [3.062, 0.09, 18.202], [4.05, 3.232, 5.008], [2.135, 5.948, 8.948], [5.555, 2.891, 5.593], [9.737, 7.063, 10.922], [9.461, 0.794, 8.439], [3.743, 1.508, 8.564], [9.966, 0.881, 6.909], [5.257, 9.729, 10.068], [0.534, 10.145, 6.597], [2.902, 4.169, 5.741], [2.411, 9.718, 8.336], [5.987, 6.258, 9.698], [6.595, 4.036, 5.081], [6.615, 5.342, 12.178], [0.008, 2.388, 6.633], [4.929, 2.066, 15.264], [5.962, 7.9, 11.83], [8.144, 7.055, 10.871], [1.344, 9.938, 12.861], [0.559, 6.25, 8.447], [9.084, 4.483, 5.679], [5.265, 9.322, 11.659], [1.488, 8.949, 7.251], [7.83, 9.951, 10.095], [8.576, 0.774, 6.099], [6.12, 1.372, 5.418], [6.996, 5.216, 7.38], [7.029, 0.372, 6.354], [2.972, 5.054, 9.979], [2.605, 8.134, 6.365], [6.599, 0.377, 7.978], [6.583, 7.89, 5.907], [10.014, 3.516, 16.66], [5.42, 8.867, 19.955], [6.543, 5.463, 23.984], [1.624, 0.215, 22.178], [4.361, 3.846, 19.861], [2.735, 8.962, 22.46], [0.984, 5.005, 16.849], [9.401, 3.713, 21.979], [9.525, 4.73, 15.202], [4.319, 7.227, 19.768], [1.189, 6.974, 14.759], [10.022, 0.304, 16.573], [4.101, 1.965, 23.948], [4.324, 0.083, 19.824], [0.149, 0.211, 23.565], [4.154, 0.215, 21.984], [9.35, 1.964, 23.939], [2.738, 1.964, 22.469], [7.985, 5.462, 22.456], [9.348, 5.467, 23.935], [6.545, 8.958, 23.984], [3.257, 1.953, 20.206], [1.292, 1.963, 23.992], [5.4, 0.209, 23.569], [4.152, 3.712, 21.985], [0.855, 9.255, 16.764], [3.09, 3.768, 18.283], [6.87, 3.71, 22.177], [9.478, 7.178, 19.822], [5.398, 7.21, 23.562], [2.92, 8.964, 20.313], [5.399, 3.711, 23.57], [7.987, 1.962, 22.462], [0.449, 7.153, 18.35], [2.977, 5.458, 20.321], [1.621, 3.713, 22.178], [5.558, 7.124, 17.951], [8.262, 7.065, 18.162], [9.399, 7.211, 21.973], [6.871, 0.211, 22.174], [8.144, 5.45, 20.308], [8.684, 4.231, 18.046], [6.847, 5.433, 18.338], [0.146, 3.712, 23.567], [1.64, 5.42, 18.683], [2.735, 5.464, 22.462], [1.291, 5.465, 23.986], [9.403, 0.216, 21.977], [8.704, 10.27, 18.007], [4.149, 7.21, 21.978], [6.544, 1.959, 23.988], [9.421, 0.073, 19.881], [0.164, 8.9, 20.07], [0.95, 1.93, 16.518], [1.578, 8.974, 18.628], [8.604, 1.952, 20.276], [8.648, 7.334, 14.763], [5.851, 0.62, 18.733], [0.615, 0.571, 18.869], [0.146, 7.212, 23.559], [8.177, 8.942, 20.311], [1.618, 7.213, 22.167], [4.101, 8.96, 23.934], [7.985, 8.961, 22.454], [2.028, 1.938, 18.254], [5.851, 7.252, 14.617], [6.869, 7.212, 22.167], [1.293, 8.959, 23.984], [9.41, 3.822, 19.896], [9.35, 8.963, 23.93], [4.1, 5.465, 23.94], [0.189, 5.459, 20.11], [1.308, 4.899, 13.558], [3.227, 3.759, 14.016], [6.01, 3.461, 18.865], [2.907, 7.243, 18.266], [7.261, 5.395, 14.411], [6.407, 2.132, 16.965], [3.857, 9.269, 12.429], [4.105, 4.018, 9.479], [0.556, 3.284, 18.826], [10.167, 6.766, 16.28], [8.682, 9.338, 12.576], [7.309, 9.0, 14.436], [6.076, 9.423, 16.239], [4.395, 7.813, 16.029], [8.755, 1.975, 16.342], [5.468, 5.592, 19.952], [0.049, 8.507, 13.695], [6.866, 9.018, 18.281], [10.437, 6.683, 12.288], [6.488, 4.733, 16.521]]}, "structure_after_r2SCAN": {"cell_angstrom": [10.5, 10.5, 29.0], "elements": "O O Si O O O O Si Si O O Si O O O Si O O Si Si Si O O Si O O O Si O O Si Si O O O O O Si Si O O O Si Si O O Si O O Si O O O O O O O O O Si O Si Si O O O O Si Si O O Si Hf O O O Hf Hf O O O Hf O Hf O Hf Hf O O Hf Hf O O O O Hf O O O O Hf Hf O Hf Hf O O O O O O O O O Hf Hf Hf Hf O O O O O Hf O O Hf O O O O Hf O O O Hf Hf O O O Hf O O O Pr O O O Pr Pr O O O Dy O Dy O Pr O O Dy Dy O O", "tags": "10001011101011000110110111110011001110110101000100010101111001010000100011221212111121222222212221121212211211221112122212211111111212221122122111111111111111111111", "positions_angstrom": [[9.559, 2.806, 10.321], [0.514, 7.755, 7.806], [7.578, 5.099, 5.845], [5.448, 2.96, 7.199], [9.927, 0.626, 11.1], [6.96, 9.418, 5.628], [2.522, 5.017, 11.443], [9.1, 9.602, 11.106], [2.592, 0.581, 9.247], [1.35, 4.02, 5.261], [3.29, 0.959, 13.333], [0.034, 3.964, 6.245], [1.256, 1.547, 9.209], [5.372, 2.423, 12.811], [3.249, 5.728, 5.491], [6.077, 6.374, 8.099], [7.47, 6.648, 5.271], [10.139, 6.01, 9.691], [10.226, 1.49, 9.661], [3.808, 7.034, 6.255], [6.379, 1.475, 12.036], [10.164, 8.541, 10.495], [5.039, 7.69, 5.426], [4.137, 2.223, 13.968], [10.424, 2.858, 12.86], [6.139, -0.131, 12.443], [6.304, 1.481, 10.391], [6.707, 6.439, 11.168], [6.71, 7.757, 7.532], [0.316, 5.029, 7.436], [6.54, 0.092, 9.555], [2.742, 10.313, 12.364], [4.504, 6.445, 7.629], [2.979, 3.756, 7.332], [9.275, 9.678, 15.037], [2.81, 0.337, 10.796], [7.922, 1.9, 12.402], [4.164, 3.02, 8.156], [9.411, 2.221, 11.887], [3.085, -0.314, 18.152], [4.05, 3.232, 5.008], [2.141, 5.954, 8.947], [5.555, 2.891, 5.593], [9.745, 6.983, 10.92], [9.461, 0.794, 8.439], [3.743, 1.508, 8.564], [9.966, 0.881, 6.909], [5.337, 9.589, 10.03], [0.534, 10.145, 6.597], [2.902, 4.169, 5.741], [2.411, 9.718, 8.336], [5.992, 6.21, 9.691], [6.595, 4.036, 5.081], [6.766, 5.205, 12.129], [0.008, 2.388, 6.633], [4.892, 1.782, 15.316], [6.004, 7.764, 11.861], [8.155, 7.021, 10.788], [1.354, 9.732, 12.807], [0.559, 6.25, 8.447], [9.084, 4.483, 5.679], [5.302, 9.178, 11.623], [1.488, 8.949, 7.251], [7.903, 9.9, 10.071], [8.576, 0.774, 6.099], [6.12, 1.372, 5.418], [6.996, 5.216, 7.38], [7.029, 0.372, 6.354], [2.935, 5.017, 9.973], [2.605, 8.134, 6.365], [6.599, 0.377, 7.978], [6.583, 7.89, 5.907], [10.067, 3.21, 16.602], [5.458, 8.493, 19.932], [6.606, 5.071, 23.959], [1.687, -0.177, 22.153], [4.428, 3.465, 19.83], [2.798, 8.57, 22.435], [1.045, 4.672, 16.819], [9.464, 3.322, 21.954], [9.605, 4.467, 15.161], [4.367, 6.85, 19.736], [1.248, 6.736, 14.744], [10.034, -0.007, 16.589], [4.164, 1.573, 23.923], [4.345, -0.3, 19.793], [0.212, -0.18, 23.54], [4.217, -0.176, 21.959], [9.413, 1.573, 23.914], [2.801, 1.573, 22.444], [8.048, 5.071, 22.431], [9.411, 5.076, 23.91], [6.608, 8.566, 23.959], [3.305, 1.567, 20.168], [1.355, 1.571, 23.967], [5.463, -0.182, 23.544], [4.215, 3.32, 21.96], [0.772, 8.833, 16.745], [3.16, 3.38, 18.252], [6.934, 3.319, 22.152], [9.533, 6.796, 19.809], [5.461, 6.818, 23.537], [2.953, 8.566, 20.278], [5.462, 3.319, 23.545], [8.05, 1.57, 22.436], [0.524, 6.758, 18.374], [3.04, 5.079, 20.284], [1.684, 3.321, 22.153], [5.629, 6.772, 17.92], [8.327, 6.717, 18.144], [9.462, 6.82, 21.948], [6.934, -0.18, 22.149], [8.197, 5.064, 20.277], [8.788, 3.916, 18.018], [6.918, 5.067, 18.304], [0.209, 3.321, 23.542], [1.688, 5.019, 18.675], [2.798, 5.073, 22.437], [1.354, 5.074, 23.961], [9.466, -0.175, 21.952], [8.702, 9.964, 18.004], [4.212, 6.818, 21.953], [6.607, 1.567, 23.963], [9.474, -0.3, 19.863], [0.212, 8.532, 20.037], [0.984, 1.581, 16.493], [1.612, 8.59, 18.594], [8.671, 1.575, 20.255], [8.708, 7.081, 14.768], [5.853, 0.255, 18.705], [0.646, 0.204, 18.813], [0.209, 6.82, 23.534], [8.23, 8.565, 20.281], [1.681, 6.821, 22.142], [4.164, 8.569, 23.909], [8.048, 8.57, 22.429], [2.081, 1.569, 18.21], [5.905, 6.956, 14.599], [6.932, 6.82, 22.142], [1.356, 8.568, 23.959], [9.47, 3.443, 19.869], [9.413, 8.572, 23.904], [4.162, 5.074, 23.914], [0.246, 5.068, 20.11], [1.322, 4.716, 13.539], [3.204, 3.515, 14.043], [6.084, 3.101, 18.828], [2.975, 6.888, 18.196], [7.35, 5.155, 14.41], [6.468, 1.766, 16.95], [3.852, 9.088, 12.292], [4.098, 4.012, 9.476], [0.633, 2.918, 18.808], [10.254, 6.475, 16.294], [8.715, 9.185, 12.564], [7.324, 8.699, 14.409], [6.147, 9.164, 16.232], [4.456, 7.584, 16.088], [8.791, 1.673, 16.343], [5.52, 5.219, 19.905], [0.079, 8.316, 13.755], [6.92, 8.663, 18.294], [10.402, 6.553, 12.29], [6.617, 4.353, 16.481]]}, "notes_on_the_results": {"known_limit": "Where our DFT code holds a lanthanide's 4f shell in the core, it uses pslibrary's PAW files with an added f projector. That projector was set by agreement with VASP, so a repeat in VASP isn't wholly independent. "}, "run_times": ["melt and quench of 2 cells with the learned potential PET-MAD, 64 runs (164 atoms): 3,172 to 6,674 s each on 4 vCPUs (AMD EPYC, Intel Xeon).", "r²SCAN relaxation in our DFT code, 128 runs (164 atoms): 151 to 1,107 s each on 16 vCPUs (AMD EPYC, Intel Xeon).", "HSE06 single point in our DFT code, 4 runs (164 atoms): 592 to 872 s each on 16 vCPUs (AMD EPYC, Intel Xeon)."]}